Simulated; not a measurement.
{"formula": "RbBa2(N3)5", "space_group": "P2/c", "property": "band gap", "method": {"name": "HSE06, without phonons or spin–orbit coupling, but for the values that name the coupling", "program": "dft"}, "notes": ["Coordinates of k are in the reciprocal axes of the conventional cell.", "The remaining notes are on the crystal's structure and ground state.", "r²SCAN makes azides too stable beside N₂. So an azide can seem stable though the real one would release energy by giving off N₂."], "values": {"band_gap_eV": 5.1, "gap_type": "indirect", "valence_top_at": "Γ", "conduction_bottom_at": "zone-boundary point k = (0, 0.5, 0)", "least_direct_gap_eV": 5.18, "least_direct_gap_at": "zone-boundary point k = (0, 0.5, 0)", "band_gap_with_spin_orbit_eV": 5.1}, "structure": {"cell": {"a": 8.705, "b": 5.642, "c": 14.606, "beta": 126.47}, "sites": [["Rb", "2e", 0, 0.0785, 0.25], ["Ba", "4g", 0.3126, 0.4974, 0.0502], ["N", "2a", 0, 0, 0], ["N", "2d", 0.5, 0, 0], ["N", "2f", 0.5, 0.0046, 0.25], ["N", "2f", 0.5, 0.2122, 0.25], ["N", "2f", 0.5, 0.7968, 0.25], ["N", "4g", 0.0889, 0.4937, 0.1365], ["N", "4g", 0.1336, 0.0037, 0.9985], ["N", "4g", 0.1626, 0.4398, 0.7305], ["N", "4g", 0.2353, 0.3751, 0.8239], ["N", "4g", 0.4277, 0.1733, 0.4468]], "relaxed_in": "r²SCAN", "starting_structure": "a measured one from the Crystallography Open Database"}, "ground_state": {"method": "r²SCAN", "program": "dft", "energy_above_hull_meV_per_atom": 49, "band_gap_eV": 4.27, "magnetic_order": "none"}, "notes_on_the_results": {"notes": ["Spin–orbit coupling doesn't change the gap in r²SCAN on this structure, and so is taken not to change HSE06's."], "on_the_method": {"known_error": "In our tests on crystals other than halides to which it gave 4 to 6 eV, HSE06 missed 14 measured band gaps by 0.4 eV on average, nearly always too narrow, and 28 edges of absorption by as much, either way."}}, "run_times": {"this_property": ["HSE06 single point with band energies (36 atoms, 12 k-points, bands at 6 k-points): 46 s on 16 vCPUs (AMD EPYC).", "r²SCAN+SOC single point with band energies (36 atoms, 18 k-points, with a search for the band edges over many further k-points): 52 s on 16 vCPUs (AMD EPYC).", "Together these used 26 vCPU-minutes.", "Of these, the runs added for a study of the band edges with spin–orbit coupling (methods run: r²SCAN+SOC) used 14 vCPU-minutes.", "A calculation may also rest on runs that weren't added for it."]}}